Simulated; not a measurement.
{"formula": "Pb2V2O5(SeO3)2", "space_group": "P-1", "property": "the gap in a hybrid whose exact exchange follows the crystal's screening at every distance", "method": {"name": "a range-separated dielectric-dependent hybrid, starting from the crystal as relaxed in r²SCAN", "program": "dft", "run_in": "DD-RSH-CAM with spin–orbit coupling", "in_general": "DD-RSH-CAM (Chen et al., 2018, Phys. Rev. Materials 2, 073803) has full exact exchange at short range, and at long range a share 1/ε∞, by r²SCAN. Elements beyond Ni bring spin–orbit coupling, except beside some lanthanides. Zero-point motion is omitted. On 37 semiconductors without O or Cu, at measured cells, its mean error was 0.16 eV, and plain HSE06's 0.22. Many oxides' gaps are 0.5 to 1 eV too wide. The DFT code gives the permittivity, the screening and the levels. Our own scripts fit the range, and find the band edges, taking levels between the k-mesh's points from a like hybrid of shorter range.", "caveats": ["Where a band edge is made of d levels whose shell isn't full, DD-RSH-CAM's gap can be far too wide: by 1 to 3 eV in the monoxides from MnO to NiO (Liu et al., 2020, J. Phys.: Condens. Matter 32, 015502). In our tests it is 0.7 eV too wide in TiO₂, whose shell is empty, and in LiCoO₂, whose cobalt has no moment, it is 6.5 eV where HSE06 gives 4.2."]}, "notes": ["The DFT code calculated the crystal as relaxed in r²SCAN, with no atom moved, and made its orbitals self-consistent in the dielectric-dependent hybrid DD-RSH-CAM. Here its share of exact exchange falls from 100% at short range to 20.7% at long range, and the rest is PBE's. The share is half way down when two electrons are 0.36 Å apart.", "Where a band edge is made of d levels whose shell isn't full, DD-RSH-CAM's gap can be far too wide: by 1 to 3 eV in the monoxides from MnO to NiO (Liu et al., 2020, J. Phys.: Condens. Matter 32, 015502). In our tests it is 0.7 eV too wide in TiO₂, whose shell is empty, and in LiCoO₂, whose cobalt has no moment, it is 6.5 eV where HSE06 gives 4.2."], "structure": {"cell": {"a": 6.864, "b": 7.191, "c": 9.865, "alpha": 96.62, "beta": 93.55, "gamma": 95.54}, "sites": [["Pb", "2i", 0.1308, 0.4494, 0.2516], ["Pb", "2i", 0.1761, 0.1435, 0.8937], ["V", "2i", 0.333, 0.9433, 0.2474], ["V", "2i", 0.3403, 0.8387, 0.5507], ["Se", "2i", 0.3347, 0.661, 0.9525], ["Se", "2i", 0.3407, 0.4032, 0.5993], ["O", "2i", 0.119, 0.75, 0.9224], ["O", "2i", 0.1204, 0.7327, 0.532], ["O", "2i", 0.1345, 0.7827, 0.2253], ["O", "2i", 0.23, 0.3945, 0.7458], ["O", "2i", 0.2575, 0.1216, 0.1764], ["O", "2i", 0.2659, 0.471, 0.0364], ["O", "2i", 0.3328, 0.0226, 0.4328], ["O", "2i", 0.3666, 0.9745, 0.7078], ["O", "2i", 0.4472, 0.7008, 0.3709], ["O", "2i", 0.4512, 0.819, 0.0893], ["O", "2i", 0.4609, 0.6306, 0.6261]], "relaxed_in": "r²SCAN", "starting_structure": "a measured one from the Crystallography Open Database"}, "values": {"band_gap_by_DD-RSH-CAM_in_eV": 4.65, "excess_of_the_least_direct_gap_over_the_band_gap_by_DD-RSH-CAM_in_eV": 0.04, "electronic_permittivity_by_r²SCAN": 4.83, "inverse_range_of_the_screening_in_Å⁻¹": 1.32}, "notes_on_the_results": {"notes": ["The share at long range is the inverse of the electronic permittivity, which by perturbation theory in r²SCAN is 4.83, the mean of the principal values 4.31, 5.00 and 5.19.", "The inverse range, μ = 1.32 Å⁻¹, is fitted to the screening, as calculated at 2018 wavevectors in the random-phase approximation on r²SCAN's bands.", "Band gap in DD-RSH-CAM, with spin–orbit coupling: 4.65 eV, indirect, from a point near k = (0.34, 0.11, −0.43) to a point near k = (−0.38, 0.37, 0.33). The least direct gap is 4.69 eV, at a point near k = (0.45, 0.34, −0.57). Without the coupling the band gap is 4.68 eV. The change that the coupling makes was found on a coarser k-mesh. Here k is in the reciprocal axes of the conventional cell."]}, "run_times": {"this_calculation": ["r²SCAN DFPT permittivity and Born charges with their ground state (34 atoms, 36 k-points, further k-points of its own for the field's response): 26 s on 16 vCPUs (AMD EPYC).", "RPA@r²SCAN dielectric matrix at one q-point with its ground state (34 atoms, 2 k-points, 2,003 empty bands, 150 eV screening cutoff): 1.7 min on 16 vCPUs (AMD EPYC).", "DD-RSH-CAM single point (34 atoms, 24 k-points): 5.1 min on 32 vCPUs (Intel Xeon).", "DD-RSH-CAM single point (34 atoms, 8 k-points): 1.9 min on 16 vCPUs (AMD EPYC).", "DD-RSH-CAM's screened stand-in single point with band energies (34 atoms, 24 k-points, bands at 7 k-points): 10 min on 32 vCPUs (Intel Xeon).", "DD-RSH-CAM's screened stand-in single point with band energies (34 atoms, 8 k-points, bands at 7 k-points): 4.0 min on 16 vCPUs (AMD EPYC).", "r²SCAN+SOC single point with band energies (34 atoms, 18 k-points, with a search for the band edges over many further k-points): 50 s on 16 vCPUs (AMD EPYC).", "DD-RSH-CAM+SOC single point (34 atoms, 8 k-points): 17 min on 32 vCPUs (Intel Xeon).", "DD-RSH-CAM's screened stand-in+SOC single point with band energies (34 atoms, 8 k-points, bands at 4 k-points): 28 min on 32 vCPUs (AMD EPYC).", "Together these used 35 vCPU-hours."]}}